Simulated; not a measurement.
{"formula": "CdS2O3·2H2O", "space_group": "P2_1/c", "property": "phonon spectrum", "method": {"name": "harmonic phonons by finite displacements in r²SCAN+rVV10", "program": "The DFT code for the forces and phonopy 4.13 for the interpolation, with our own scripts for the force constants and sums", "known_error": "In our tests of r²SCAN on insulators without moments, the highest optical frequency at Γ, without any longitudinal shift, was typically 1.3% from the measured one (91 crystals) and the entropy at 298 K 1.2% (62), with nine in ten within about 6 and 4%, but one soft polar mode was 30% too low."}, "notes": ["The force constants are from frozen waves at 8 distinct wavevectors, on a superlattice that is at least 11 Å across.", "The LO–TO splitting is from Born charges and ε∞ found by perturbation theory with r²SCAN.", "The optical frequencies at Γ are without the shift of the longitudinal modes.", "The sums over the modes are given whether or not the crystal survives to each temperature, and leave out anharmonicity and thermal expansion.", "An instability between the calculated wavevectors could be missed, as could a weak one to a uniform strain.", "The Debye temperature is that of a Debye spectrum with the same mean frequency, and can lie far from the usual one, which rests on the sound waves.", "The dispersion's lines are in the reciprocal axes of the conventional cell, and run from Γ up to the wave that doubles the primitive cell. A point with * is interpolated, which is least sure for the lowest branches, and can make a real mode imaginary. At ζ = 0 the longitudinal modes have their shift for that direction. Only the lowest and the highest modes are listed, and … stands for the rest.", "Wavevectors q are in the reciprocal axes of the conventional cell.", "The remaining notes are on the crystal's structure and ground state.", "The gap in r²SCAN+rVV10 is typically 20 to 30% too narrow, by our tests."], "caution": "Some of these results are doubtful; see the notes after them.", "values": {"has_imaginary_modes": null, "highest_frequency_cm-1": 3647, "optical_frequencies_at_gamma_cm-1": [29, 39, 57, 64, 64, 69, 71, 73, 76, 81, 82, 86, 90, 90, 91, 96, 101, 111, 117, 122, 122, 126, 128, 135, 139, 141, 143, 146, 152, 154, 155, 158, 158, 172, 176, 183, 188, 209, 210, 213, 218, 222, 229, 233, 233, 239, 240, 245, 248, 274, 280, 298, 311, 312, 315, 319, 326, 329, 333, 340, 343, 353, 354, 354, 356, 408, 411, 414, 415, 426, 431, 432, 438, 510, 513, 518, 519, 520, 525, 538, 543, 549, 554, 560, 560, 599, 600, 610, 615, 635, 636, 647, 649, 695, 699, 702, 712, 783, 783, 801, 803, 815, 815, 890, 890, 1012, 1012, 1013, 1014, 1137, 1138, 1143, 1160, 1214, 1220, 1222, 1240, 1541, 1542, 1564, 1570, 1630, 1632, 1644, 1645, 3447, 3447, 3454, 3469, 3476, 3477, 3488, 3492, 3555, 3556, 3556, 3558, 3624, 3624, 3625, 3638], "highest_longitudinal_frequency_at_gamma_cm-1": 3647, "frequencies_at_zone_boundary_cm-1": {"q = (0, 0, 1/2)": [18, 18, 26, 26, 46, 46, 63, 63, 66, 66, 77, 77, 80, 80, 87, 87, 94, 94, 101, 101, 116, 116, 122, 122, 126, 126, 140, 140, 142, 142, 147, 147, 155, 155, 161, 161, 172, 172, 189, 189, 211, 211, 221, 221, 226, 226, 234, 234, 242, 242, 249, 249, 276, 276, 306, 306, 313, 313, 323, 323, 331, 331, 342, 342, 353, 353, 356, 356, 410, 410, 416, 416, 431, 431, 439, 439, 513, 513, 519, 519, 522, 522, 541, 541, 554, 554, 563, 563, 600, 600, 613, 613, 637, 637, 649, 649, 697, 697, 712, 712, 783, 783, 803, 803, 815, 815, 890, 890, 1012, 1012, 1014, 1014, 1137, 1137, 1156, 1156, 1221, 1221, 1239, 1239, 1542, 1542, 1571, 1571, 1632, 1632, 1645, 1645, 3447, 3447, 3470, 3470, 3476, 3476, 3491, 3491, 3556, 3556, 3558, 3558, 3624, 3624, 3638, 3638], "q = (1/2, 0, 0)": [33, 46, 47, 51, 55, 59, 64, 64, 72, 76, 79, 81, 86, 86, 87, 93, 94, 101, 101, 103, 120, 120, 121, 121, 133, 136, 141, 143, 144, 146, 155, 155, 160, 160, 164, 165, 177, 186, 188, 189, 199, 202, 209, 216, 217, 222, 228, 231, 231, 236, 243, 244, 290, 292, 295, 296, 305, 311, 328, 334, 335, 337, 339, 341, 352, 353, 354, 355, 408, 409, 409, 411, 429, 431, 433, 436, 479, 490, 511, 513, 515, 525, 525, 525, 550, 555, 557, 560, 598, 600, 626, 630, 643, 645, 666, 670, 701, 702, 729, 731, 793, 793, 798, 798, 812, 826, 888, 890, 1018, 1019, 1022, 1024, 1135, 1138, 1153, 1165, 1215, 1215, 1224, 1235, 1543, 1543, 1559, 1560, 1637, 1637, 1647, 1648, 3449, 3450, 3452, 3455, 3477, 3479, 3498, 3500, 3556, 3557, 3560, 3562, 3621, 3622, 3627, 3629], "q = (1/2, 0, 1/2)": [38, 38, 50, 50, 57, 57, 66, 66, 73, 73, 79, 79, 87, 87, 91, 91, 96, 96, 101, 101, 120, 120, 123, 123, 134, 134, 142, 142, 147, 147, 154, 154, 161, 161, 164, 164, 179, 179, 188, 188, 206, 206, 209, 209, 220, 220, 229, 229, 233, 233, 244, 244, 292, 292, 295, 295, 307, 307, 332, 332, 336, 336, 340, 340, 353, 353, 354, 354, 408, 408, 410, 410, 430, 430, 435, 435, 484, 484, 513, 513, 518, 518, 525, 525, 553, 553, 558, 558, 599, 599, 630, 630, 641, 641, 669, 669, 702, 702, 730, 730, 793, 793, 798, 798, 818, 818, 889, 889, 1018, 1018, 1023, 1023, 1136, 1136, 1159, 1159, 1215, 1215, 1230, 1230, 1543, 1543, 1559, 1559, 1637, 1637, 1648, 1648, 3449, 3449, 3453, 3453, 3478, 3478, 3499, 3499, 3556, 3556, 3561, 3561, 3621, 3621, 3628, 3628], "q = (0, 1/2, 1/2)": [40, 40, 43, 43, 55, 55, 57, 57, 72, 72, 72, 72, 85, 85, 87, 87, 98, 98, 104, 104, 122, 122, 124, 124, 132, 132, 134, 134, 146, 146, 152, 152, 159, 159, 160, 160, 183, 183, 186, 186, 205, 205, 210, 210, 219, 219, 226, 226, 246, 246, 254, 254, 285, 285, 299, 299, 315, 315, 320, 320, 335, 335, 338, 338, 355, 355, 360, 360, 410, 410, 411, 411, 428, 428, 432, 432, 516, 516, 520, 520, 525, 525, 540, 540, 557, 557, 558, 558, 605, 605, 620, 620, 638, 638, 650, 650, 694, 694, 716, 716, 782, 782, 807, 807, 821, 821, 894, 894, 1016, 1016, 1018, 1018, 1139, 1139, 1150, 1150, 1217, 1217, 1237, 1237, 1546, 1546, 1561, 1561, 1634, 1634, 1646, 1646, 3449, 3449, 3456, 3456, 3480, 3480, 3489, 3489, 3557, 3557, 3559, 3559, 3625, 3625, 3629, 3629], "q = (0, 1/2, 0)": [41, 41, 43, 43, 47, 47, 62, 62, 71, 71, 73, 73, 84, 84, 88, 88, 98, 98, 106, 106, 118, 118, 127, 127, 130, 130, 136, 136, 144, 144, 154, 154, 156, 156, 162, 162, 181, 181, 188, 188, 202, 202, 215, 215, 216, 216, 227, 227, 244, 244, 255, 255, 285, 285, 299, 299, 314, 314, 320, 320, 336, 336, 338, 338, 354, 354, 360, 360, 410, 410, 411, 411, 426, 426, 434, 434, 516, 516, 521, 521, 524, 524, 541, 541, 554, 554, 560, 560, 605, 605, 621, 621, 637, 637, 649, 649, 694, 694, 716, 716, 782, 782, 808, 808, 821, 821, 894, 894, 1015, 1015, 1020, 1020, 1139, 1139, 1152, 1152, 1216, 1216, 1237, 1237, 1546, 1546, 1561, 1561, 1633, 1633, 1646, 1646, 3448, 3448, 3457, 3457, 3480, 3480, 3489, 3489, 3557, 3557, 3559, 3559, 3625, 3625, 3630, 3630], "q = (1/2, 1/2, 1/2)": [54, 54, 55, 55, 70, 70, 71, 71, 76, 76, 76, 76, 86, 86, 96, 96, 103, 103, 106, 106, 116, 116, 124, 124, 137, 137, 139, 139, 150, 150, 155, 155, 164, 164, 168, 168, 181, 181, 195, 195, 201, 201, 204, 204, 214, 214, 218, 218, 230, 230, 252, 252, 292, 292, 295, 295, 312, 312, 327, 327, 334, 334, 337, 337, 356, 356, 358, 358, 406, 406, 409, 409, 429, 429, 446, 446, 479, 479, 512, 512, 519, 519, 527, 527, 556, 556, 561, 561, 603, 603, 627, 627, 630, 630, 668, 668, 707, 707, 740, 740, 795, 795, 796, 796, 812, 812, 890, 890, 1021, 1021, 1022, 1022, 1141, 1141, 1146, 1146, 1215, 1215, 1232, 1232, 1545, 1545, 1555, 1555, 1636, 1636, 1651, 1651, 3450, 3450, 3452, 3452, 3482, 3482, 3493, 3493, 3559, 3559, 3560, 3560, 3625, 3625, 3626, 3626], "q = (1/2, 1/2, 0)": [54, 54, 57, 57, 69, 69, 71, 71, 76, 76, 78, 78, 82, 82, 97, 97, 103, 103, 106, 106, 118, 118, 124, 124, 133, 133, 144, 144, 150, 150, 152, 152, 164, 164, 170, 170, 179, 179, 195, 195, 200, 200, 204, 204, 214, 214, 218, 218, 230, 230, 253, 253, 292, 292, 296, 296, 312, 312, 326, 326, 333, 333, 339, 339, 354, 354, 359, 359, 406, 406, 409, 409, 427, 427, 448, 448, 480, 480, 512, 512, 519, 519, 528, 528, 554, 554, 562, 562, 603, 603, 627, 627, 630, 630, 668, 668, 707, 707, 740, 740, 795, 795, 797, 797, 812, 812, 891, 891, 1021, 1021, 1022, 1022, 1140, 1140, 1147, 1147, 1214, 1214, 1232, 1232, 1545, 1545, 1555, 1555, 1636, 1636, 1651, 1651, 3449, 3449, 3452, 3452, 3482, 3482, 3493, 3493, 3559, 3559, 3560, 3560, 3625, 3625, 3626, 3626]}, "dispersion_cm-1": {"(ζ, 0, 0)": {"ζ = 0": [0, 0, 0, 29, 39, 57, 64, 64, 69, 71, 73, 76, 81, 82, 86, 90, 90, 96, "…", 3558, 3624, 3625, 3626, 3638], "ζ = 1/4*": [24, 26, 43, 48, 52, 58, 60, 61, 69, 74, 75, 80, 83, 87, 88, "…", 3561, 3622, 3623, 3627, 3632], "ζ = 1/2": [33, 46, 47, 51, 55, 59, 64, 65, 72, 76, 79, 81, 86, 86, 87, "…", 3562, 3621, 3622, 3627, 3629]}, "(0, ζ, 0)": {"ζ = 0": [0, 0, 0, 29, 39, 57, 64, 64, 70, 71, 73, 76, 81, 82, 90, 90, 91, 91, "…", 3560, 3624, 3624, 3625, 3647], "ζ = 1/4*": [20, 24, 35, 42, 54, 55, 60, 61, 66, 68, 74, 81, 82, 84, 87, "…", 3559, 3624, 3624, 3626, 3639], "ζ = 1/2": [41, 41, 43, 43, 47, 47, 62, 62, 71, 71, 73, 73, 84, 84, 88, 88, 98, 98, 106, 106, 118, 118, 127, 127, 130, 130, 136, 136, 144, 144, "…", 3489, 3489, 3557, 3557, 3559, 3559, 3625, 3625, 3630, 3630]}, "(0, 0, ζ)": {"ζ = 0": [0, 0, 0, 29, 39, 57, 64, 64, 69, 71, 73, 77, 81, 82, 86, 90, 90, 96, "…", 3558, 3624, 3625, 3638, 3638], "ζ = 1/4*": [10, 12, 24, 26, 35, 59, 61, 65, 66, 69, 73, 78, 80, 82, 86, "…", 3558, 3624, 3624, 3638, 3638], "ζ = 1/2": [18, 18, 26, 26, 46, 46, 63, 63, 66, 66, 77, 77, 80, 80, 87, 87, 93, 93, 101, 101, 116, 116, 122, 122, 127, 127, 140, 140, 142, 142, "…", 3491, 3491, 3556, 3556, 3558, 3558, 3624, 3624, 3638, 3638]}}, "density_of_states": {"bin_width_cm-1": 200, "percent_of_modes": [28, 19, 14, 10, 4, 6, 3, 3, 3, 0, 0, 0, 0, 0, 0, 0, 0, 8, 3]}, "mean_frequency_cm-1": 829, "mean_frequency_by_element_cm-1": {"Cd": 104, "H": 1676, "S": 439, "O": 453}, "debye_temperature_of_the_mean_frequency_K": 1591, "widest_gap_cm-1": 1796, "branch_groups": [{"branches": 64, "range_cm-1": [0, 345], "kinetic_energy_percent": {"O": 57, "Cd": 19, "S": 18}}, {"branches": 4, "range_cm-1": [352, 361], "kinetic_energy_percent": {"O": 55, "S": 39}}, {"branches": 4, "range_cm-1": [406, 417], "kinetic_energy_percent": {"S": 62, "O": 30}}, {"branches": 4, "range_cm-1": [426, 450], "kinetic_energy_percent": {"H": 60, "O": 30}}, {"branches": 8, "range_cm-1": [477, 543], "kinetic_energy_percent": {"O": 49, "H": 38, "S": 13}}, {"branches": 4, "range_cm-1": [549, 564], "kinetic_energy_percent": {"O": 70, "S": 18, "H": 12}}, {"branches": 8, "range_cm-1": [598, 683], "kinetic_energy_percent": {"H": 49, "S": 27, "O": 24}}, {"branches": 4, "range_cm-1": [690, 740], "kinetic_energy_percent": {"H": 90}}, {"branches": 6, "range_cm-1": [781, 826], "kinetic_energy_percent": {"H": 95}}, {"branches": 2, "range_cm-1": [888, 894], "kinetic_energy_percent": {"H": 92}}, {"branches": 4, "range_cm-1": [1012, 1028], "kinetic_energy_percent": {"O": 87, "S": 12}}, {"branches": 4, "range_cm-1": [1134, 1172], "kinetic_energy_percent": {"O": 57, "S": 41}}, {"branches": 4, "range_cm-1": [1214, 1240], "kinetic_energy_percent": {"O": 56, "S": 42}}, {"branches": 2, "range_cm-1": [1541, 1546], "kinetic_energy_percent": {"H": 93}}, {"branches": 2, "range_cm-1": [1555, 1573], "kinetic_energy_percent": {"H": 92}}, {"branches": 2, "range_cm-1": [1630, 1637], "kinetic_energy_percent": {"H": 93}}, {"branches": 2, "range_cm-1": [1644, 1651], "kinetic_energy_percent": {"H": 93}}, {"branches": 6, "range_cm-1": [3447, 3482], "kinetic_energy_percent": {"H": 95}}, {"branches": 2, "range_cm-1": [3488, 3503], "kinetic_energy_percent": {"H": 94}}, {"branches": 4, "range_cm-1": [3555, 3562], "kinetic_energy_percent": {"H": 95}}, {"branches": 4, "range_cm-1": [3621, 3647], "kinetic_energy_percent": {"H": 93}}], "zero_point_energy_meV_per_atom": 154.2, "vibrational_free_energy_meV_per_atom": {"50 K": 154, "100 K": 152, "200 K": 143, "298 K": 127, "600 K": 52, "1000 K": -93}, "vibrational_entropy_J_per_K_mol_atoms": {"50 K": 2.0, "100 K": 5.6, "200 K": 12.3, "298 K": 17.6, "600 K": 29.5, "1000 K": 39.8}, "isochoric_heat_capacity_J_per_K_mol_atoms": {"50 K": 3.5, "100 K": 7.2, "200 K": 12.0, "298 K": 14.8, "600 K": 19.0, "1000 K": 21.2}, "isochoric_specific_heat_at_298_K_J_per_g_K": 0.682, "mean_on_site_force_constant_N_per_m": {"Cd": 111, "H": 269, "S": 613, "O": 445}, "rms_displacement_along_one_axis_at_298_K_Å": null, "rms_displacement_along_one_axis_at_0_K_Å": null, "rms_displacement_by_axis_at_298_K_Å": null}, "structure": {"cell": {"a": 5.598, "b": 7.082, "c": 14.014, "beta": 101.51}, "sites": [["Cd", "4e", 0.1286, 0.172, 0.181], ["H", "4e", 0.2472, 0.1649, 0.9818], ["H", "4e", 0.2221, 0.627, 0.4943], ["H", "4e", 0.326, 0.139, 0.5335], ["H", "4e", 0.3826, 0.6398, 0.4164], ["S", "4e", -0.008, 0.5298, 0.1669], ["S", "4e", 0.3039, 0.6818, 0.1601], ["O", "4e", 0.2146, 0.6312, 0.6214], ["O", "4e", 0.2274, 0.5894, 0.4274], ["O", "4e", 0.2979, 0.2274, 0.0444], ["O", "4e", 0.4256, 0.5844, 0.092], ["O", "4e", 0.4516, 0.6998, 0.2589]], "relaxed_in": "r²SCAN+rVV10", "starting_structure": "a measured one from the Crystallography Open Database"}, "ground_state": {"method": "r²SCAN+rVV10", "program": "dft", "energy_above_hull_meV_per_atom": 39, "magnetic_order": "none"}, "notes_on_the_results": {"notes": ["The mode of 18 cm⁻¹ at q = (0, 0, 1/2) is within the calculation's noise of zero, and so might be imaginary.", "The zone's boundary is listed only where a wave doubles the cell. The softest mode there has 45% of its kinetic energy on Cd, 29% on O and 24% on S, and moves the atoms mostly along a.", "A mode at Γ or on the zone's boundary is too soft, beside the calculation's noise, to be sure of its frequency or that it's real, so the displacements are unsettled and may be far off, and the sums at 50 to 200 K are less sure than the rest."]}, "run_times": {"this_property": ["r²SCAN+rVV10 single point, 330 runs: from 13 s (48 atoms, 32 k-points) to 80 s (96 atoms, 16 k-points) on 16 vCPUs, summing to 3.7 h.", "r²SCAN DFPT permittivity and Born charges with their ground state (48 atoms, 24 k-points, further k-points of its own for the field's response): 52 s on 16 vCPUs (Intel Xeon).", "phonopy, phonon spectrum and thermal properties from given force constants (48 atoms): 20 s on 4 vCPUs (AMD EPYC).", "phonopy, phonon density of states from given force constants (48 atoms): 8 s on 4 vCPUs (AMD EPYC).", "phonopy, phonon dispersion from given force constants (48 atoms): 3 s on 4 vCPUs (AMD EPYC).", "Together these used 60 vCPU-hours."]}}